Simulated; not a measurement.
{"formula": "Ti2MoZn", "space_group": "Fm-3m", "property": "plasma frequency and Fermi velocity", "method": {"name": "r²SCAN", "program": "The DFT code and BoltzTraP2 26.3.1", "known_error": "In our tests on 28 metals, its plasma frequencies missed the measured ones by 13% in the median and were mostly too high, most of all in the magnets Fe and FeSn, at 1.7 and 2.6 times the measured."}, "notes": ["BoltzTraP2 interpolated the bands from 120 irreducible k-points. The sums over the Fermi surface are at 300 K, without spin–orbit coupling. The plasma frequency is Drude's, unscreened. All electrons are taken to have one mean free path λ, which isn't calculated. Correlations that make electrons heavier are left out."], "structure": {"cell": {"a": 6.28}, "sites": [["Ti", "8c", 0.25, 0.25, 0.25], ["Mo", "4a", 0, 0, 0], ["Zn", "4b", 0.5, 0.5, 0.5]], "relaxed_in": "r²SCAN", "starting_structure": "a calculated one from the Open Quantum Materials Database"}, "values": {"plasma_frequency_eV": 4.29, "rms_fermi_velocity_1e5_m_per_s": 3.19, "resistivity_times_mean_free_path_1e-16_ohm_m2": 9.3}, "ground_state": {"method": "r²SCAN", "program": "dft", "energy_above_hull_meV_per_atom": 37, "magnetic_order": "none"}, "notes_on_the_results": {"notes": ["On their own k-mesh, these sums have 1.07 states per eV and atom at the Fermi level.", "The remaining notes are on the crystal's structure and ground state.", "The crystal lies 37 meV per atom above another structure of this formula, one from OQMD in space group P4/mmm."]}, "run_times": {"this_property": ["r²SCAN single point with band energies, 3 runs (4 atoms, 9×9×9 k-mesh): from 7 s (bands at 56 k-points) to 9 s (bands at 320 k-points) on 4 vCPUs (AMD EPYC), summing to 23 s.", "BoltzTraP2, band interpolation and Boltzmann transport, 2 runs (4 atoms, 3 bands): 5 s (56 irreducible k-points) and 5 s (120 irreducible k-points) on 4 vCPUs (AMD EPYC).", "Together these used 2.2 vCPU-minutes."]}}